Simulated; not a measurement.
{"step": "Ni(CH3CH(CH2)CH3)(tmeda)Cl* + H* → Ni(tmeda)Cl* + CH3CH(CH3)CH3*", "abbreviations": {"CH3CH(CH2)CH3": "isobutyl, C4H9", "tmeda": "tetramethylethylenediamine, C6H16N2"}, "face": "NiAl(100)", "about": "Part of a network of reactions for the thermal atomic layer deposition of NiAl on itself. The slab was cut from the crystal at rev-vdW-DF2's lattice (a = 2.881 Å), and is 8.6 Å thick, with its lowest 57% of atoms held and Al outermost. In rev-vdW-DF2 its surface energy is 26% above that of the lowest face that was tried, (110), at chemical potentials midway between those of the film's equilibria with its two neighbouring solids. In rev-vdW-DF2's tests of this slab with Cl, CO and an adatom, a finer k-mesh than the energies' moved an energy of adsorption by up to 0.02 eV (1.4%), a wider cell (where the site was the same) by 0.007 eV (0.4%), and more held layers by 0.03 eV (1.9%), where the percentages are of those energies' mean size.", "method": "Plane-wave PAW DFT in our DFT code. rev-vdW-DF2 made the structures and vibrations, from starts that learned potentials proposed, and r²SCAN+rVV10, optB88-vdW and RPBE are single points on those structures. optB88-vdW is close kin to rev-vdW-DF2, so their agreement shows little, and RPBE has no dispersion, so it binds large fragments too weakly. A star marks what is adsorbed. Each fragment is alone in its cell on a clean face, where a film that grows is crowded and rough. Energies are electronic, with no zero-point energy unless they say so. The slab is Al72Ni54, with its lowest 72 atoms held, in a cell of 1.49 nm² by 27.5 Å, with a dipole correction. Its k-mesh is 2×2 shifted for structures and 3×3 shifted for energies, which are extrapolated from a Gaussian smearing of 0.2 eV. Each energy had a search for lower electronic states. rev-vdW-DF2's also tested for a magnet, and the other methods have spin only where it found one. Wavenumbers are with the slab held still, so by the reduced mass the stretch of a bond to one of its atoms is too low, by up to about half where that atom is much the lighter. Reactants and products are each at their lowest found, and apart, from runs that aren't among those timed here. Atoms count as bonded within 1.22 times the sum of their covalent radii plus 0.1 Å, and hollows of different stacking aren't told apart.", "search": "The learned potential PET-MAD began 36 scans and 80 guesses with the bonds half made, and refined the lowest. Another learned potential climbed from 32 copies of the lowest tops. A second search began from a low pose of Ni(CH3CH(CH2)CH3)(tmeda)Cl* that DFT had relaxed. DFT tried 3 of the lowest paths, and a lower one may exist. Moves between sites and conformers are taken to be faster than the step. One calculator jumped between all these structures, which is the likely cause of any warning on its trajectory's energy.", "known_errors": ["Against 15 barriers of small molecules on Ru, Rh, Ir and NiAl, derived from measurements (three are those of functionals that match molecular beams, one of them RPBE), the mean absolute error was 0.41 eV (46% of the mean size) in rev-vdW-DF2, 0.50 (55%) in r²SCAN+rVV10, 0.35 (39%) in optB88-vdW and 0.16 (18%) in RPBE. On average rev-vdW-DF2 put the 7 from the gas 0.56 eV (77%) too low, the 5 splittings on the surface 0.29 eV (31%) too low and the 3 recombinations 0.28 eV (22%) too high. In rev-vdW-DF2, 29 differences between them of over 0.2 eV (0.87 on average) were 58% off, and 86% had the right sign. So rev-vdW-DF2 missed our pass mark (0.2 eV and 25%, with differences under 50% off and 85% right in sign). RPBE met it. Trends between faces are barely tested. No measured case had a halogen, a precursor or a large ligand, or was on Mo or a silicide.", "In all 26 whole reactions that were checked against tabulated enthalpies (of metal halides, carbonyls and RuO₄), all four methods put the way from the gaseous precursor to the film too far uphill, by a mean 1.6 to 1.9 eV a molecule (47% to 57% of the mean size). Their spread doesn't show this error, and how it's shared among the steps is unknown.", "A random 162 steps were searched again on PET-MAD alone, about three times as hard and from another seed. In rev-vdW-DF2 its top was over 0.1 eV lower (about 14% of a typical barrier) in 24, and that much higher in 11. Only 10 of the lower ones were converged saddles that lead to the products, and those were at most 0.5 eV lower.", "As a test of the program alone, VASP made r²SCAN+rVV10 single points on the same structures for 1099 steps of smaller fragments without spin. Its barriers differed from our DFT code's by a mean 0.004 eV (0.6% of their mean size), and by at most 0.03."], "outcome": "On the lowest proposed path DFT couldn't converge this step's saddle, so the barrier is only an estimate, which may be too high or too low. The top is no stationary point: DFT relaxed it with its reacting coordinates held where PET-MAD's path was highest, and with springs on any other bond within the adsorbate that was about to part. Its distances from the slab were held too, as a first relaxation slid away from that point or was otherwise unsound. ", "reaction_energy_eV": {"rev-vdW-DF2": -2.69, "r²SCAN+rVV10": -2.73, "optB88-vdW": -2.59, "RPBE": -2.92, "range": "0.33 eV, 12% of their mean size (0.14 eV without RPBE)", "signs": "agree"}, "in_rev-vdW-DF2": {"apart": {"Ni(CH3CH(CH2)CH3)(tmeda)Cl*": "Ni to 2 Al; Cl to 2 Al", "H*": "H to 1 Al", "Ni(tmeda)Cl*": "Ni to 4 Al and 1 Ni; N to 1 Al; Cl to 1 Al", "CH3CH(CH3)CH3*": "no bond to the slab"}, "at_the_top": {"bonds_to_the_slab_Å": {"C2–Al(s)": [2.52], "Cl39–Al(s)": [2.27], "H40–Ni(s)": [1.58], "H40–Al(s)": [1.93]}, "own_bonds_Å": {"Ni1–C2": 2.33, "C2–C5": 1.53, "C5–C7": 1.54, "C5–C11": 1.53, "Ni1–N19": 2.14, "C15–N19": 1.48, "N19–C20": 1.48, "N19–C24": 1.48, "C24–C27": 1.52, "Ni1–N30": 2.09, "C27–N30": 1.49, "N30–C31": 1.48, "N30–C35": 1.48, "Ni1–Cl39": 2.34}, "bader_charge_e": -1.35, "bader_charges_e": {"Ni1": 0.52, "C2": -0.51, "C5": 0.09, "C7": 0.01, "C11": 0.01, "C15": 0.28, "N19": -0.94, "C20": 0.3, "C24": 0.31, "C27": 0.3, "N30": -0.93, "C31": 0.31, "C35": 0.26, "Cl39": -0.79}, "work_function_eV": {"clean": 4.24, "with_it": 2.82}, "d_band_centre_of_the_bonded_atoms_when_clean_eV": -1.97, "moment_of_the_cell_μB": 1.13, "largest_move_of_a_slab_atom_Å": 0.23}}, "notes": ["Whatever has over nine atoms other than H is in a wider cell than the rest. Each energy is taken against its own cell's clean slab."], "run_times": ["a search for a fragment's poses with the learned potential PET-MAD (165 atoms): 1,853 s on 16 vCPUs (Intel Xeon).", "a search for a step's saddles with the learned potential PET-MAD, 2 runs (166 atoms): 3,686 to 8,676 s each on 16 vCPUs (AMD EPYC, Intel Xeon).", "rev-vdW-DF2 search for a saddle and its ends in our DFT code, with the learned potential PET-MAD choosing the steps (166 atoms): 9,589 s on 16 vCPUs (AMD EPYC).", "rev-vdW-DF2 relaxation of a slab in our DFT code (126 atoms): 69 s on 16 vCPUs (Intel Xeon).", "rev-vdW-DF2 single point on a slab in our DFT code, with a search for lower electronic states, 2 runs (126 atoms): 41 to 721 s each on 16 vCPUs (AMD EPYC).", "r²SCAN+rVV10 single point on a slab in our DFT code, with a search for lower electronic states (126 atoms): 311 s on 16 vCPUs (Intel Xeon).", "optB88-vdW single point on a slab in our DFT code, with a search for lower electronic states (126 atoms): 259 s on 16 vCPUs (Intel Xeon).", "RPBE single point on a slab in our DFT code, with a search for lower electronic states (126 atoms): 196 s on 16 vCPUs (Intel Xeon).", "searches for saddles and their ends with a learned potential, and not DFT (166 atoms): 28 s on one shared H100.", "rev-vdW-DF2 relaxation of a held top in our DFT code, with the learned potential PET-MAD choosing the steps (166 atoms): 2,044 s on 16 vCPUs (Intel Xeon).", "rev-vdW-DF2 single point on a slab in our DFT code, with a search for lower electronic states (166 atoms): 817 s on 32 vCPUs (Intel Xeon).", "r²SCAN+rVV10 single point on a slab in our DFT code, with a search for lower electronic states (166 atoms): 2,093 s on 32 vCPUs (Intel Xeon).", "optB88-vdW single point on a slab in our DFT code, with a search for lower electronic states (166 atoms): 288 s on 32 vCPUs (AMD EPYC).", "RPBE single point on a slab in our DFT code, with a search for lower electronic states (166 atoms): 229 s on 32 vCPUs (AMD EPYC).", "rev-vdW-DF2 force constants of an adsorbate by finite differences in our DFT code, 7 runs (166 atoms): 1,409 to 2,891 s each on 16 vCPUs (AMD EPYC, Intel Xeon)."]}